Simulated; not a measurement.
{"formula": "MgBeSn2P4", "space_group": "I-4", "property": "point defect", "of": {"defect": "Li on Be's site"}, "method": {"name": "HSE06 supercell at one k-point, with the atoms held where r²SCAN left them after a search in PBEsol, and corrected for its size", "program": "VASP 6.6.1, with our DFT code for the band gap and the permittivities, and pydefect 0.10.1 for the correction", "known_error": "Only two deep acceptors' levels were checked, which were 0.06 and 0.13 eV deeper than measured."}, "notes": ["Charges from +1 to −1 were calculated, in a supercell of 48 atoms whose images lie 10.5 Å apart. There, at one mean-value k-point, away from Γ, VASP relaxed eight defect structures with PBEsol, and then, with r²SCAN, the best at each charge that the defect held. A relaxation stops, often at its first step in the second functional, once it is predicted to gain under 4 meV more in the first or 8 meV in the second, and that gain is counted. One that runs out of steps may have up to 50 meV left. The size correction (after Kumagai and Oba) uses a static permittivity of 11.4 to 11.7 by axis.", "Only the nearest neighbours are listed, so longer bonds may be left out.", "The remaining notes are on the crystal's structure and ground state.", "The gap in r²SCAN is typically 20 to 30% too narrow, by our tests."], "caution": "Some of these results are doubtful; see the notes after them.", "structure": {"cell": {"a": 5.613, "c": 11.34}, "sites": [["Mg", "2a", 0, 0, 0], ["Be", "2c", 0, 0.5, 0.25], ["Sn", "2b", 0, 0, 0.5], ["Sn", "2d", 0, 0.5, 0.75], ["P", "8g", 0.2251, 0.2739, 0.1346]], "relaxed_in": "r²SCAN", "starting_structure": "a calculated one from the Open Quantum Materials Database"}, "values": {"host_band_gap_eV": 1.88, "stable_charges": [0, -1], "transition_levels": [{"charges": "0/-1", "above_valence_band_eV": null, "below_conduction_band_eV": null}]}, "ground_state": {"method": "r²SCAN", "program": "our DFT code", "energy_above_hull_meV_per_atom": 30, "magnetic_order": "none"}, "notes_on_the_results": {"notes": ["VASP then ran HSE06 on three of the defect's structures and on the perfect cell, with the atoms held. Those are the states that were stable in r²SCAN or might become so, and the hybrid hasn't tested any other charge. The valence-band top is the perfect cell's highest level, moved by r²SCAN's step from its k-point to the true top, and the gap of 1.9 eV is HSE06's by our DFT code. These values leave out spin–orbit coupling, which narrows the ground state's gap by 0.02 eV.", "A carrier that is widely spread in r²SCAN isn't shown to be localised in the hybrid. In so small a cell its exchange with itself and the size correction then make its level too deep, so that isn't settled. In our tests such acceptors came out 0.15 to 0.35 eV deeper than measured.", "As the Fermi level rises through the gap, the defect's charge goes from 0 to −1. (0/−1) isn't settled, and came out 0.14 eV above the valence-band top and 1.73 eV below the conduction-band bottom. No positive state was found to be stable in the gap (though the crossing (+1/0) lies only 0.25 eV inside the valence band).", "Counting from the valence-band top, the study from r²SCAN's energies, in the same gap, has (0/−1) shallow, about 0.054 eV from the valence-band top by a hydrogen-like model.", "At a charge of −1, it has 4 P at 2.39 Å, where Be had 4 P at 2.22 Å. At a charge of 0, with one unpaired electron and 54% of the atoms' spin on four P, it has 4 P at 2.39 to 2.43 Å, where Be had 4 P at 2.22 Å."]}, "run_times": {"this_property": ["Our DFT code, r²SCAN single point (8 atoms, 4×4×4 k-mesh): 4 s on 4 vCPUs (AMD EPYC).", "Our DFT code, HSE06 single point with band energies (8 atoms, 75 k-points, bands at 3 k-points): 85 s on 16 vCPUs (Intel Xeon).", "Our DFT code, r²SCAN single point with band energies (8 atoms, 5×5×5 k-mesh, bands at 4 k-points): 6 s on 4 vCPUs (Intel Xeon 6975P-C).", "Our DFT code, r²SCAN DFPT Γ-point phonons, permittivity and Born charges with their ground state (8 atoms, 75 k-points, further k-points of its own for the field's response): 62 s on 4 vCPUs (Intel Xeon Platinum 8488C).", "pydefect, finite-size charge corrections, 10 runs: 2 to 3 s each on 4 vCPUs, summing to 24 s.", "Its runs, timed or not, include those on the perfect crystal, and the semilocal search for the defect's structures."]}}